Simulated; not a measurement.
{"formula": "Sb2Se3", "space_group": "Pnma", "property": "point defect", "of": {"defect": "Mg on Sb's site", "site": ["Sb", "4c", 0.0302, 0.25, 0.1709]}, "method": {"name": "r²SCAN+rVV10 supercell at one k-point, searched from several starting structures in PBEsol, corrected for its size, and set against HSE06's band edges, with the energies of the states that are stable or nearly so from a larger supercell of 120 atoms", "program": "VASP 6.6.1, with our DFT code for the band edges and the permittivity, and pydefect 0.10.1 for the correction", "known_error": "Twenty-four acceptors' levels were 0.26 eV from measured ones on average, and mostly too deep; formation energies were 0.5 eV off for Schottky and Frenkel pairs, nearly all in halides, and a like calculation of neutral oxygen vacancies was 0.8 eV off; those tests had no larger supercell, with which 21 acceptors' error fell from 0.22 to 0.16 eV."}, "notes": ["This Mg has no valence electron left to give once the defect's charge is −1, so at +1 the further holes are on the host's atoms, some of which may have formed a new bond. Only the nearest neighbours are listed, so longer bonds may be left out. An element's sites are numbered in the order in which the structure lists them.", "The remaining notes are on the crystal's structure and ground state.", "Without spin–orbit coupling, a narrow gap in r²SCAN+rVV10 of a compound of Sb, Te, Hg or Tl can be too wide as well as too narrow."], "structure": {"cell": {"a": 12.011, "b": 3.989, "c": 11.603}, "sites": [["Sb", "4c", 0.0302, 0.25, 0.1709], ["Sb", "4c", 0.3552, 0.25, 0.9615], ["Se", "4c", 0.0531, 0.25, 0.6287], ["Se", "4c", 0.2104, 0.25, 0.306], ["Se", "4c", 0.3721, 0.25, 0.5542]], "relaxed_in": "r²SCAN+rVV10", "starting_structure": "a measured one from the Crystallography Open Database"}, "values": {"host_band_gap_eV": 1.41, "stable_charges": [1, -1], "transition_levels": [{"charges": "+1/-1", "above_valence_band_eV": 0.29, "below_conduction_band_eV": 1.12}], "formation_energy_with_fermi_level_at_valence_band_top_eV": {"+1": 0.55, "-1": 1.12}, "formation_energy_with_fermi_level_in_mid_gap_eV": 0.42, "growth_for_these_energies": {"favours_the_defect": "most", "chemical_potentials_from_elements_at_0_K_eV": {"Mg": -2.88, "Sb": -0.62}, "in_equilibrium_with": ["solid MgSe from the Materials Project", "solid MgSe₂ from the Materials Project"]}}, "ground_state": {"method": "r²SCAN+rVV10", "program": "our DFT code", "energy_above_hull_meV_per_atom": 0, "magnetic_order": "none"}, "notes_on_the_results": {"notes": ["Charges from +1 to −1 were calculated, in a supercell of 60 atoms whose images lie 11.6 Å apart. There, at one mean-value k-point, away from Γ, VASP relaxed 34 defect structures with PBEsol, and then, with r²SCAN+rVV10, the best at each charge that the defect held. A relaxation stops, often at its first step in the second functional, once it is predicted to gain under 4 meV more in the first or 8 meV in the second, and that gain is counted. One that runs out of steps may have up to 50 meV left. The size correction (after Kumagai and Oba) uses a static permittivity of 13 to 111 by axis. Each of two sites of Sb had its own search through the charges. The numbers here are for the site Sb1, on which the defect costs least in r²SCAN+rVV10, to within 0.05 eV, at a charge of +1.", "Aligned by the mean electrostatic potential, HSE06's valence-band top lies 0.17 eV below r²SCAN+rVV10's, and its conduction-band bottom 0.15 eV above r²SCAN+rVV10's, whose gap is 1.08 eV with the supercell's settings. These values leave out spin–orbit coupling, which narrows the ground state's gap by 0.08 eV. Unless it is said below, a deep level stays put while those edges move, so its depth changes by that edge's shift.", "With r²SCAN+rVV10, VASP also relaxed the states that are stable or nearly so in a larger supercell, of 120 atoms whose images lie 16.7 Å apart, and corrected them likewise. That changed their energies by −0.05 eV at +1, −0.08 eV at 0 and −0.04 eV at −1. The results include those changes, while the structures and any other state's energy are the first cell's. Counting from the valence-band top, the first cell alone gave (+1/−1) at 0.28 eV.", "The level (+1/−1) takes more than one electron at once (negative U), and there the charge 0 lies 0.28 eV higher by a hydrogen-like estimate.", "At a charge of −1, it has 5 Se at 2.64 to 3.10 Å, where Sb had 6 Se at 2.67 to 3.23 Å (of which 1 Se is now 3.45 Å away). At a charge of +1, it has 4 Se at 2.57 to 2.69 Å, where Sb had 6 Se at 2.67 to 3.23 Å (of which 2 Se are now 3.39 to 3.74 Å away), and lies 0.7 Å off the site, and one Se atom has moved 1.0 Å towards the defect's site.", "The levels on the other site are only for information, and are from r²SCAN+rVV10's energies in the first supercell, counted from HSE06's valence-band top. On Sb2 it costs 0.09 eV less in mid-gap, and has (+1/−1) at 0.10 eV.", "With the Fermi level less than 0.28 eV below the conduction-band bottom its energy is below zero, so it would form until it had pushed the Fermi level back."]}, "run_times": {"this_property": ["Our DFT code, r²SCAN single point (20 atoms, 20 k-points): 16 s on 4 vCPUs (AMD EPYC).", "Our DFT code, r²SCAN single point (20 atoms, 84 k-points): 13 s on 16 vCPUs (AMD EPYC).", "Our DFT code, r²SCAN single point with band energies, 3 runs (20 atoms, 20 k-points): from 10 s (bands at 41 k-points) to 18 s (bands at 59 k-points) on 16 vCPUs (AMD EPYC), summing to 44 s.", "Our DFT code, r²SCAN single point with band energies (20 atoms, 32 k-points, bands at 4 k-points): 24 s on 4 vCPUs (AMD EPYC).", "Our DFT code, HSE06 single point with band energies (20 atoms, 32 k-points, bands at 4 k-points): 4.3 min on 32 vCPUs (AMD EPYC).", "Our DFT code, r²SCAN DFPT Γ-point phonons, permittivity and Born charges with their ground state (20 atoms, 40 k-points, 240-point k-mesh for the density and further k-points of its own for the field's response): 8.1 min on 16 vCPUs (AMD EPYC).", "Our DFT code, r²SCAN DFPT Γ-point phonons with their ground state (20 atoms, 162 k-points): 3.9 min on 16 vCPUs (AMD EPYC).", "pydefect, finite-size charge corrections, 34 runs: 2 to 4 s each on 4 vCPUs (AMD EPYC), summing to 91 s.", "Its runs, timed or not, include those on the perfect crystal, and any on an element, but not those behind its hull of competing phases."]}}